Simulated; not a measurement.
{"formula": "Na4VO4(OH)", "space_group": "Pnma", "property": "effective masses", "method": {"name": "r²SCAN without spin–orbit coupling or phonons, as the bare bands' conductivity masses, averaged over each edge's carriers at 300 K", "program": "The DFT code and BoltzTraP2 26.3.1"}, "notes": ["A carrier's mass is the harmonic mean over directions.", "The distance to the next band is the least at one k-point, among the states within 0.1 eV of the edge.", "Coordinates of k are in the reciprocal axes of the conventional cell.", "The remaining notes are on the crystal's structure and ground state.", "In a chromate or an alkali metal's vanadate, the gap in r²SCAN can be too wide, as four were by 15 to 23% in our tests."], "caution": "Some of these results are doubtful; see the notes after them.", "structure": {"cell": {"a": 8.913, "b": 7.411, "c": 8.258}, "sites": [["Na", "4a", 0, 0, 0], ["Na", "4c", 0.1271, 0.25, 0.2567], ["Na", "8d", 0.1277, 0.5138, 0.6527], ["V", "4c", 0.3624, 0.25, 0.8512], ["O", "4c", 0.0159, 0.25, 0.5207], ["O", "4c", 0.2052, 0.25, 0.9689], ["O", "4c", 0.3817, 0.25, 0.3447], ["O", "8d", 0.1291, 0.5601, 0.234], ["H", "4c", 0.3304, 0.25, 0.4474]], "relaxed_in": "r²SCAN", "starting_structure": "a calculated one from the Materials Project"}, "values": {"electron_mass_mₑ": 8.0, "electron_masses_by_direction_mₑ": {"along a": 7.6, "along b": 8.0, "along c": 8.5}, "electron_density_of_states_mass_mₑ": 8.9, "effective_density_of_conduction_states_at_300_K_per_cm3": 6.7e+20, "conduction_bottom_at": "zone-boundary point k = (0, 0.5, 0)", "distance_to_the_next_conduction_band_eV": 0.0, "hole_mass_mₑ": 16, "hole_masses_by_direction_mₑ": {"along b": 12, "along a": 18, "along c": 20}, "hole_density_of_states_mass_mₑ": 21, "effective_density_of_valence_states_at_300_K_per_cm3": 2.4e+21, "valence_top_at": "near k = (0, 0.25, 0)", "distance_to_the_next_valence_band_eV": 0.0}, "ground_state": {"method": "r²SCAN", "program": "dft", "energy_above_hull_meV_per_atom": 0, "magnetic_order": "none"}, "notes_on_the_results": {"notes": ["Two bands meet at the conduction bottom, to within 5 meV.", "HSE06 puts the valence top at Γ, so the holes' masses may differ from these.", "The interpolation failed our checks on a uniform k-mesh of 120 points, so these masses are from one of 256, with any finer points near the band edges."], "on_the_method": {"known_error": "We have no test on bands as narrow as its electrons' and holes', whose masses depend strongly on the functional, and whose real carriers often hop as small polarons."}}, "run_times": {"this_property": ["r²SCAN single point with band energies, 11 runs (44 atoms, 3×3×3 k-mesh): from 14 s (bands at 30 k-points) to 1.9 min (bands at 320 k-points) on 16 vCPUs (AMD EPYC), summing to 10 min.", "r²SCAN single point with band energies, 2 runs (44 atoms, 3×3×3 k-mesh, bands at 1 k-point): 15 s each on 4 vCPUs (AMD EPYC).", "BoltzTraP2, band interpolation and Boltzmann transport, 2 runs (44 atoms, 26 bands): 6 s (228 irreducible k-points) and 12 s (1,107 irreducible k-points) on 4 vCPUs (AMD EPYC).", "Together these used 2.8 vCPU-hours."]}}